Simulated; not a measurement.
{"formula": "BaAg3In", "space_group": "I4mm", "property": "relaxed structure and formation energy", "method": {"name": "r²SCAN", "program": "dft", "known_error": "On alloys and other crystals with few anions or none in our tests, it missed measured formation enthalpies by 0.05 eV per atom and volumes by 1.5% on average. Its competing phases and elements may have used any of our builds. Put on one zero, their energies agreed within 0.13 meV per atom in nine of ten, but about one magnetic run in fifty ended in another state."}, "notes": ["A learned potential took the relaxation's first steps, and DFT finished it. No distortion of lower symmetry was looked for, except any that an order of spins or orbitals brings, so the crystal may be unstable against one.", "The hull is built from a list of measured and predicted phases of these elements, in the same method. Most of those were relaxed by a learned potential and then loosely by DFT, which in a few left the potential's cell as it was.", "In our tests the cohesive energies of 22 transition metals missed by 0.4 eV per atom on average, and a compound carries its elements' errors in proportion.", "The states at the Fermi level are averaged over about 0.1 eV.", "A label such as Ag1 counts that element's sites, in the structure's order.", "The formation energy is relative to bcc Ba, fcc Ag and tetragonal In."], "values": {"formation_energy_eV_per_atom": -0.25, "energy_above_hull_meV_per_atom": 46, "cohesive_energy_eV_per_atom": 2.86, "band_gap_eV": 0.0, "states_at_fermi_level_per_eV_per_atom": 0.4, "unenhanced_sommerfeld_coefficient_mJ_per_K2_per_mol_of_atoms": 0.95, "density_g_per_cm3": 7.3, "volume_Å3_per_atom": 26.19, "magnetic_order": "none", "dimensions_of_bonding": 3, "is_polar": true, "nearest_neighbours_Å": {"Ag–In": 2.76, "Ba–Ag": 3.58}, "neighbours": {"Ba": "13 Ag at 3.58 to 3.84 Å and 5 In (1 at 3.71 and 4 at 3.84 Å)", "Ag1": "1 In at 2.76 Å, 4 Ag at 2.80 Å and 5 Ba (1 at 3.72 and 4 at 3.84 Å)", "Ag2": "2 In at 2.78 Å, 2 Ag at 2.80 Å and 4 Ba (2 at 3.58 and 2 at 3.61 Å) [4 more Ag at 3.58 Å]", "In": "5 Ag (1 at 2.76 and 4 at 2.78 Å) and 5 Ba (1 at 3.71 and 4 at 3.84 Å)"}, "lowest_mixture_of_other_formulas": [{"formula": "BaAg5", "space_group": "P6/mmm", "share_of_atoms": 0.48, "formation_energy_eV_per_atom": -0.164, "structure_is_from": "the Materials Project"}, {"formula": "BaAg5In", "space_group": "Pnma", "share_of_atoms": 0.28, "formation_energy_eV_per_atom": -0.213, "structure_is_from": "Alexandria"}, {"formula": "BaIn2", "space_group": "Imma", "share_of_atoms": 0.24, "formation_energy_eV_per_atom": -0.655, "structure_is_from": "the Materials Project"}], "energy_above_that_mixture_meV_per_atom": 46}, "structure": {"cell": {"a": 5.07, "c": 10.19}, "sites": [["Ba", "2a", 0, 0, 0], ["Ag", "2a", 0, 0, 0.3652], ["Ag", "4b", 0, 0.5, 0.2477], ["In", "2a", 0, 0, 0.6361]], "relaxed_in": "r²SCAN", "before_relaxation": {"source": "a calculated one from the Alexandria database", "space_group": "I4mm", "cell": {"a": 5.117, "c": 10.334}, "sites": [["Ba", "2a", 0, 0, 0], ["Ag", "2a", 0, 0, 0.3661], ["Ag", "4b", 0, 0.5, 0.2484], ["In", "2a", 0, 0, 0.6348]]}}, "notes_on_the_results": {"notes": ["Another structure of this formula, one from Alexandria in space group Cm, lies 1 meV per atom below the crystal, which counts as a tie, and has nearly the same volume.", "No lower state came from starting with parallel spins."]}, "run_times": {"relaxation_and_ground_state": ["The learned potential PET-MAD, first guess at the structure, which DFT may not use (5 atoms): 10 s on 4 vCPUs (AMD EPYC).", "r²SCAN single point, 5 runs (5 atoms): from 8 s (245 k-points, light settings) to 17 s (800 k-points) on 4 vCPUs (AMD EPYC), summing to 56 s.", "r²SCAN relaxation (5 atoms, 288 k-points, 6 steps): 21 s on 4 vCPUs (AMD EPYC).", "r²SCAN single point with band energies (5 atoms, 400 k-points, bands at 153 k-points): 26 s on 4 vCPUs (AMD EPYC).", "Together these used 7.5 vCPU-minutes."]}}